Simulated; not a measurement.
{"fragment": "PH", "formula": "PH", "face": "RuAl(100)", "about": "Part of a network of reactions for the thermal atomic layer deposition of RuAl on itself. The slab was cut from the crystal at rev-vdW-DF2's lattice (a = 2.993 Å), and is 8.8 Å thick, with its lowest 57% of atoms held and Al outermost. In rev-vdW-DF2 it had the lowest surface energy of 8 endings of 5 low-index faces that aren't polar, each in its smallest cell, at chemical potentials midway between those of the film's equilibria with its two neighbouring solids. In rev-vdW-DF2's tests of this slab with Cl, CO and an adatom, a finer k-mesh than the energies' moved an energy of adsorption by up to 0.02 eV (0.9%), a wider cell (where the site was the same) by 0.02 eV (0.9%), and more held layers by 0.02 eV (1.2%), where the percentages are of those energies' mean size.", "method": "Plane-wave PAW DFT. rev-vdW-DF2 made the structures and vibrations, from starts that learned potentials proposed, and r²SCAN+rVV10, optB88-vdW and RPBE are single points on those structures. optB88-vdW is close kin to rev-vdW-DF2, so their agreement shows little, and RPBE has no dispersion, so it binds large fragments too weakly. A star marks what is adsorbed. Each fragment is alone in its cell on a clean face, where a film that grows is crowded and rough. Energies are electronic, with no zero-point energy unless they say so. The slab is Al48Ru36, with its lowest 48 atoms held, in a cell of 1.07 nm² by 25 Å, with a dipole correction. Its k-mesh is 2×2 shifted for structures and 3×3 for energies, which are extrapolated from a Gaussian smearing of 0.2 eV. Each energy had a search for lower electronic states. rev-vdW-DF2's also tested for a magnet, and the other methods have spin only where it found one. Free molecules and solids were relaxed in rev-vdW-DF2 too, in cells and meshes of their own, and each method has one cutoff for them and the slab. Atoms count as bonded within 1.22 times the sum of their covalent radii plus 0.1 Å, and hollows of different stacking aren't told apart. Wavenumbers are with the slab held still, so by the reduced mass the stretch of a bond to one of its atoms is too low, by up to about half where that atom is much the lighter.", "search": "The learned potential PET-MAD relaxed 32 starts, which were made by docking it at random sites. It then tried 16 changes to the lowest. Another learned potential relaxed 48 more starts. DFT relaxed 3 of the proposed structures.", "known_errors": ["Against 9 binding energies of H, O and small molecules on Ru, Rh and Ir, derived from measurements, the mean absolute error was 0.33 eV (29% of the mean size) in rev-vdW-DF2, 0.49 (43%) in r²SCAN+rVV10, 0.33 (29%) in optB88-vdW and 0.29 (25%) in RPBE. In rev-vdW-DF2, all of them were too strong. RPBE's error is mostly that of NH₃ and two alkanes, which it binds too weakly or not at all. In rev-vdW-DF2, 7 differences between them of over 0.2 eV (0.61 on average) were 25% off, and 100% had the right sign. So rev-vdW-DF2 missed our pass mark (0.2 eV and 25%, with differences under 50% off and 85% right in sign). Trends between faces are barely tested. No measured case had a halogen, a precursor or a large ligand, or was on Mo or a compound.", "A random 75 early fragments were searched again, about three times as hard and from another seed. In rev-vdW-DF2 that found a state over 0.1 eV lower (3% of a mean formation energy) in 6 of them, by at most 0.8 eV. The larger ones among them had had about 50 to 65 starts on PET-MAD, where later ones have 112."], "formation_energy_eV": {"reaction": "PH3(g) → PH* + H2(g)", "rev-vdW-DF2": -0.82, "r²SCAN+rVV10": -0.84, "optB88-vdW": -0.76, "RPBE": -0.46, "range": "0.38 eV, 53% of their mean size (0.08 eV without RPBE)", "signs": "agree"}, "in_rev-vdW-DF2": {"bonded": "P to 4 Al and 1 Ru; H to 1 Al", "bonds_to_the_slab_Å": {"P1–Al(s)": [2.52, 2.53, 2.57, 2.75], "P1–Ru(s)": [2.66], "H2–Al(s)": [1.94]}, "own_bonds_Å": {"P1–H2": 1.52}, "bader_charge_e": -1.35, "bader_charges_e": {"P1": -0.84, "H2": -0.51}, "work_function_eV": {"clean": 3.36, "with_it": 3.73}, "d_band_centre_of_the_bonded_atoms_when_clean_eV": -1.24, "largest_move_of_a_slab_atom_Å": 0.1, "wavenumbers_cm-1": "146 181 223 504 833 1655", "poses_and_their_eV_above_it_on_the_structures_mesh": [["P to 4 Al and 1 Ru; H to 1 Al", 0.0], ["P to 2 Al and 1 Ru", 0.04], ["P to 4 Al", 0.18]], "structure_Å": "P1 0.00 0.00 1.47; H2 -0.28 1.45 1.83; Ru(s) 0.02 -0.06 -1.20; Al(s) -0.41 2.08 0.01; Al(s) -2.05 -0.49 0.10; Al(s) 0.46 -2.26 -0.03; Al(s) 2.10 0.34 0.10"}, "run_times": ["a search for a fragment's poses with the learned potential PET-MAD (86 atoms): 72 s on 16 vCPUs (AMD EPYC).", "relaxations with a learned potential, and not DFT (86 atoms): 6 s on one shared H100.", "rev-vdW-DF2 relaxation of a slab, 4 runs (84 to 86 atoms): 28 to 60 s each on 16 vCPUs (AMD EPYC, Intel Xeon).", "rev-vdW-DF2 single point on a slab, with a search for lower electronic states, 4 runs (84 to 86 atoms): 19 to 243 s each on 16 vCPUs (AMD EPYC, Intel Xeon).", "r²SCAN+rVV10 single point on a slab, with a search for lower electronic states, 2 runs (84 to 86 atoms): 89 to 92 s each on 16 vCPUs (AMD EPYC).", "optB88-vdW single point on a slab, with a search for lower electronic states, 2 runs (84 to 86 atoms): 39 to 42 s each on 16 vCPUs (AMD EPYC).", "RPBE single point on a slab, with a search for lower electronic states, 2 runs (84 to 86 atoms): 21 s each on 16 vCPUs (AMD EPYC).", "rev-vdW-DF2 force constants of an adsorbate by finite differences in the DFT code (86 atoms): 106 s on 16 vCPUs (AMD EPYC)."]}